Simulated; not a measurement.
{"formula": "Li5PaO5", "space_group": "C2/m", "property": "refractive index and optical absorption", "method": {"name": "r²SCAN by independent particles, moved to HSE06's gap, without excitons, local fields, phonons or spin–orbit coupling", "program": "dft", "known_error": "In our tests on 54 crystals with direct gaps over 1.2 eV, it missed the refractive index measured below the gap by 3% on average, while Abbe numbers were about a quarter too high, and absorption near the edge was often only half the measured."}, "notes": ["If p, d or f levels of Pa form a band edge, spin–orbit coupling mixes them, which can brighten a weak or forbidden transition, though not one that parity forbids, and can shrink the spread between polarisations. r²SCAN misplaces the f levels of Pa, so the transitions from or to them are unreliable.", "The onsets share the error of HSE06's gap. In our three tests on gaps that end in an empty f level, HSE06 without spin–orbit coupling lay 0 to 1.1 eV above the measured optical gap.", "Coordinates of k are in the reciprocal axes of the conventional cell.", "The remaining notes are on the crystal's structure and ground state.", "Few compounds of Pa have been made, so a missing competing phase is likelier than usual.", "Where empty 5f levels set the gap, that in r²SCAN can be far narrower than a hybrid functional's, and we haven't tested it against measurement.", "With spin–orbit coupling a gap in r²SCAN is usually too narrow, so it needn't be nearer the real one than the gap without."], "caution": "Some of these results are doubtful; see the notes after them.", "values": {"refractive_index_at_long_wavelengths": 1.78, "electronic_permittivity": 3.17, "refractive_index_at_589_nm": 1.81, "refractive_index_at_589_nm_by_polarisation": {"at 16° from c": 1.79, "along b": 1.8, "at 37° from a": 1.83}, "birefringence_at_long_wavelengths": 0.036, "birefringence_at_589_nm": 0.038, "abbe_number": 40, "onset_of_direct_absorption_at_1_per_μm_eV": 5.24, "onset_above_band_gap_eV": 0.25, "onset_of_direct_absorption_at_10_per_μm_eV": 6.04, "direct_absorption_at_589_nm_per_μm": 0, "efficiency_of_an_ideal_solar_cell_0.5_μm_thick_by_direct_absorption_percent": 0.0}, "structure": {"cell": {"a": 10.162, "b": 4.373, "c": 6.1, "beta": 111.26}, "sites": [["Li", "2a", 0, 0, 0], ["Li", "4i", 0.2792, 0, 0.1528], ["Li", "4i", 0.3093, 0, 0.642], ["Pa", "2c", 0, 0, 0.5], ["O", "2d", 0, 0.5, 0.5], ["O", "4i", 0.1483, 0, 0.3153], ["O", "4i", 0.1739, 0, 0.8235]], "relaxed_in": "r²SCAN", "starting_structure": "a calculated one from the Alexandria database"}, "ground_state": {"method": "r²SCAN", "program": "dft", "energy_above_hull_meV_per_atom": 19, "magnetic_order": "none"}, "notes_on_the_results": {"notes": ["Every transition is moved up by 1.25 eV, which makes the least direct gap 5.13 eV, as in HSE06. The band gap in HSE06 is 4.99 eV, and without phonons nothing is absorbed between the two.", "The transition across r²SCAN's least direct gap, at a point near k = (0, 0.35, 0), is weak: its Kane energy 2|p|²/m is 0.04 eV, as a mean over polarisations. No transition at that point up to 3.0 eV higher has a mean Kane energy of 1 eV.", "Some polarisation reaches 1 per μm at 5.14 eV, and at 5.79 eV all of them do, a spread of 0.65 eV. The first polarisation lies at 41° from a and the last along c, 68° apart.", "Up to 12 eV, the mean ε₂, smoothed by 0.1 eV, has peaks of 3.6 at 7.8 eV, 3.8 at 8.7 eV and 4.4 at 10.7 eV.", "Spin–orbit coupling, which is left out, narrows the least direct gap by 0.41 eV, and may move the onsets by as much."]}, "run_times": {"this_property": ["HSE06 single point with band energies (11 atoms, 36 k-points, bands at 6 k-points): 41 s on 16 vCPUs (Intel Xeon).", "r²SCAN single point with independent-particle optics (11 atoms, 135 k-points, 71 bands, k·p interpolation between the k-points): 43 s on 4 vCPUs (Intel Xeon).", "r²SCAN single point with independent-particle optics (11 atoms, 135 k-points, 1 k-point for the optics, 31 empty bands): 19 s on 4 vCPUs (Intel Xeon).", "Together these used 15 vCPU-minutes."]}}